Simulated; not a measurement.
{"formula": "FePd2Pt9", "space_group": "P4/mmm", "property": "relaxed structure and formation energy", "method": {"name": "r²SCAN", "program": "dft", "known_error": "On magnetic metals in our tests, it missed measured formation enthalpies by 0.08 eV per atom and volumes by 2% on average. Its competing phases and elements may have used any of our builds. Put on one zero, their energies agreed within 0.13 meV per atom in nine of ten, but about one magnetic run in fifty ended in another state."}, "notes": ["A learned potential took the relaxation's first steps, and DFT finished it. No distortion of lower symmetry was looked for, except any that an order of spins or orbitals brings, so the crystal may be unstable against one.", "The values with spin–orbit coupling rest on a further run, with no atom moved and the spins started along c. All the others leave it out.", "The hull is built from a list of measured and predicted phases of these elements, in the same method. Most of those were relaxed by a learned potential and then loosely by DFT, which in a few left the potential's cell as it was.", "In our tests the cohesive energies of 22 transition metals missed by 0.4 eV per atom on average, and a compound carries its elements' errors in proportion.", "The states at the Fermi level are averaged over about 0.1 eV.", "A label such as Pt1 counts that element's sites, in the structure's order.", "The formation energy is relative to ferromagnetic bcc Fe, fcc Pd (ferromagnetic in r²SCAN, unlike the real metal; the moments lower that metal by about 10 meV per Pd atom) and fcc Pt.", "Our list of phases has no other structure of this formula, so none was compared.", "r²SCAN puts the magnetic metals Cr, Fe and Co too low in energy beside many of their compounds, so one that has been made can seem unstable, most of all where that element is among its competing phases. In our tests, the formation energies of CoSb, Co₂P, Zr₂Co, HfCo₂, FeGe, FeSi and Cr₃Si lay about 0.1 to 0.2 eV per atom above measured ones, but those of Pt's alloys with Cr or Fe (CrPt₃, FePt, FePt₃ and Fe₃Pt) lay about as far below.", "r²SCAN can give a metal moments that are too large, or that the real one lacks, and can choose the wrong order."], "structure": {"cell": {"a": 3.911, "c": 11.77}, "sites": [["Fe", "1a", 0, 0, 0], ["Pd", "2g", 0, 0, 0.3318], ["Pt", "1c", 0.5, 0.5, 0], ["Pt", "2e", 0, 0.5, 0.5], ["Pt", "2h", 0.5, 0.5, 0.3298], ["Pt", "4i", 0, 0.5, 0.1604]], "relaxed_in": "r²SCAN", "before_relaxation": {"source": "a calculated one from the Alexandria database", "space_group": "P4/mmm", "cell": {"a": 3.941, "c": 11.876}, "sites": [["Fe", "1a", 0, 0, 0], ["Pd", "2g", 0, 0, 0.331], ["Pt", "1c", 0.5, 0.5, 0], ["Pt", "2e", 0, 0.5, 0.5], ["Pt", "2h", 0.5, 0.5, 0.3296], ["Pt", "4i", 0, 0.5, 0.1601]]}}, "values": {"formation_energy_eV_per_atom": -0.136, "energy_above_hull_meV_per_atom": 1, "cohesive_energy_eV_per_atom": 5.47, "band_gap_eV": 0.0, "states_at_fermi_level_per_eV_per_atom": 1.13, "unenhanced_sommerfeld_coefficient_mJ_per_K2_per_mol_of_atoms": 2.66, "density_g_per_cm3": 18.67, "volume_Å3_per_atom": 15.0, "magnetic_order": "antiferromagnetic", "kind_of_order_is_decided_in_this_method": true, "net_moment_μB_per_formula_unit": 0.0, "formation_energy_with_spin_orbit_eV_per_atom": -0.126, "band_gap_with_spin_orbit_eV": 0.0, "states_at_fermi_level_with_spin_orbit_per_eV_per_atom": 1.14, "dimensions_of_bonding": 3, "is_polar": false, "nearest_neighbours_Å": {"Fe–Pt": 2.72, "Pt–Pt": 2.72, "Pd–Pt": 2.77}, "neighbours": {"Fe": "12 Pt (8 at 2.72 and 4 at 2.77 Å) [cuboctahedron]", "Pd": "12 Pt (4 at 2.77, 4 at 2.78 and 4 at 2.81 Å) [cuboctahedron]", "Pt1": "8 Pt at 2.72 Å and 4 Fe at 2.77 Å [cuboctahedron]", "Pt2": "8 Pt (4 at 2.77 and 4 at 2.80 Å) and 4 Pd at 2.78 Å [cuboctahedron]", "Pt3": "4 Pd at 2.77 Å and 8 Pt (4 at 2.79 and 4 at 2.80 Å) [cuboctahedron]", "Pt4": "2 Fe at 2.72 Å, 8 Pt (2 at 2.72, 4 at 2.77 and 2 at 2.79 Å) and 2 Pd at 2.81 Å [cuboctahedron]"}, "shortest_distances_of_other_pairs_Å": {"Fe–Pd": 3.91, "Fe–Fe": 3.91, "Pd–Pd": 3.91}, "lowest_mixture_of_other_formulas": [{"formula": "FePt8", "space_group": "I4/mmm", "share_of_atoms": 0.6, "formation_energy_eV_per_atom": -0.168, "structure_is_from": "Alexandria"}, {"formula": "PdPt", "space_group": "R-3m", "share_of_atoms": 0.267, "formation_energy_eV_per_atom": -0.04, "structure_is_from": "the Materials Project"}, {"formula": "FePd2Pt5", "space_group": "I4/mmm", "share_of_atoms": 0.133, "formation_energy_eV_per_atom": -0.191, "structure_is_from": "Alexandria"}], "energy_above_that_mixture_meV_per_atom": 1}, "run_times": {"relaxation_and_ground_state": ["The learned potential PET-OMat, first guess at the structure, which DFT may not use (12 atoms): 11 s on 4 vCPUs (AMD EPYC).", "r²SCAN single point, 4 runs (12 atoms): from 13 s (256 k-points, light settings) to 26 s (256 k-points, spin-polarised, light settings) on 4 vCPUs (AMD EPYC), summing to 78 s.", "r²SCAN single point, 9 runs (spin-polarised): from 18 s (24 atoms, 128 k-points, light settings) to 74 s (48 atoms, 64 k-points, light settings) on 16 vCPUs (AMD EPYC), summing to 4.6 min.", "r²SCAN relaxation (12 atoms, 196 k-points, spin-polarised, 4 steps): 16 s on 16 vCPUs (AMD EPYC).", "r²SCAN single point with band energies (24 atoms, 324 k-points, bands at 77 k-points, spin-polarised): 80 s on 16 vCPUs (AMD EPYC).", "r²SCAN single point with density of states (24 atoms, 98 k-points, 784-point k-mesh for the density of states, spin-polarised): 61 s on 16 vCPUs (AMD EPYC).", "r²SCAN+SOC single point with density of states (24 atoms, 98 k-points, 784-point k-mesh for the density of states): 3.9 min on 16 vCPUs (AMD EPYC).", "Together these used 3.1 vCPU-hours."]}}